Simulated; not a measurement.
{"formula": "Ag2ZnZr2F14", "space_group": "C2/m", "property": "surface energy and band edges", "of": {"face": "(0 0 1)", "terminations": ["F, with AgF2 at 1.08 Å beneath it as cut", "AgF2, with F at 0.87 Å beneath it as cut"]}, "method": {"name": "r²SCAN on a slab, with HSE06 for the band edges that are marked so", "program": "dft"}, "notes": ["The cut breaks 3.3 Ag–F (2.02 Å) bonds per nm², besides 13.3 Ag–F (2.67 Å) contacts, for the two new faces together.", "The slab's two sides differ, so its energy and stress are their means, and any pair of numbers is in the order of the terminations.", "The slab is bare and stoichiometric. A learned potential (PET-OMat) chose its cut and starting positions, from which r²SCAN relaxed it, with its middle held.", "The remaining notes are on the crystal's structure and ground state.", "A crystal with this formula and space group has been made, but this one began from another, predicted structure, and needn't have the same arrangement of atoms.", "r²SCAN can choose the wrong magnetic order, or give one to a crystal that really has none."], "caution": "Some of these results are doubtful; see the notes after them.", "values": {"mean_surface_energy_J_per_m2": null, "ionisation_energy_eV": null, "electron_affinity_eV": null}, "structure": {"cell": {"a": 9.022, "b": 6.643, "c": 9.157, "beta": 91}, "sites": [["Ag", "4i", 0.1915, 0, 0.3881], ["Zn", "2a", 0, 0, 0], ["Zr", "4i", 0.392, 0, 0.7947], ["F", "2b", 0, 0.5, 0], ["F", "2c", 0, 0, 0.5], ["F", "4i", 0.1926, 0, 0.8866], ["F", "4i", 0.4011, 0, 0.2872], ["F", "8j", 0.0846, 0.202, 0.1428], ["F", "8j", 0.1835, 0.32, 0.3796]], "relaxed_in": "r²SCAN", "starting_structure": "a calculated one from the Alexandria database", "slab": {"atoms": 114, "thickness_A": 27.5, "surface_cell": {"a": 5.6, "b": 10.94, "gamma": 102.0}}}, "ground_state": {"method": "r²SCAN", "program": "dft", "energy_above_hull_meV_per_atom": 7, "magnetic_order": "antiferromagnetic"}, "notes_on_the_results": {"notes": ["The slab, or the cell that it's set against, may not have kept the crystal's state of spins and orbitals, since the slab has under a quarter of that cell's gap. So its figures are unreliable, and none is given as a value.", "The remaining notes are on the crystal's structure and ground state.", "Without a U, the gap in r²SCAN of a compound with moments on an open d shell can be several times too narrow."], "on_the_method": {"known_error": "None applies, since it gives no value."}}, "run_times": {"this_property": ["The learned potential PET-OMat, first guess at the structure, which DFT may not use (38 atoms): 12 s on 4 vCPUs (AMD EPYC).", "The learned potential PET-OMat, screening and relaxations of candidate slabs, 6 runs: from 14 s (at most 96 atoms) to 17 min (at most 200 atoms, 9 faces) on 16 vCPUs (AMD EPYC), summing to 36 min.", "r²SCAN relaxation in a fixed cell, 9 runs (spin-polarised, cell with vacuum): from 81 s (76 atoms, 6 k-points, 7 steps) to 33 min (190 atoms, 6 k-points, 12 steps) on 16 vCPUs, summing to 69 min.", "r²SCAN relaxation in a fixed cell (114 atoms, 28 k-points, spin-polarised, cell with vacuum, 6 steps): 9.5 min on 32 vCPUs (Intel Xeon).", "r²SCAN single point, 24 runs (spin-polarised): from 18 s (38 atoms, 24 k-points) to 23 min (114 atoms, 40 k-points, cell with vacuum) on 16 vCPUs, summing to 1.9 h.", "r²SCAN single point, 2 runs (114 atoms, 50 k-points, spin-polarised, cell with vacuum): 7.2 to 12 min each on 32 vCPUs.", "r²SCAN single point with band energies, 4 runs (spin-polarised): from 13 s (38 atoms, 16 k-points, bands at 1 k-point) to 13 min (190 atoms, 9 k-points, bands at 14 k-points, cell with vacuum) on 16 vCPUs (AMD EPYC), summing to 32 min.", "HSE06 single point with band energies (38 atoms, 16 k-points, bands at 3 k-points, spin-polarised): 3.3 min on 32 vCPUs (Intel Xeon).", "HSE06 single point (114 atoms, 4 k-points, spin-polarised, cell with vacuum): 12 min on 16 vCPUs (AMD EPYC).", "HSE06 single point, 2 runs (76 atoms, 8 k-points, spin-polarised, cell with vacuum): 18 min each on 32 vCPUs (Intel Xeon).", "Together these used 106 vCPU-hours.", "These runs were for 7 cuts of its faces together."]}}